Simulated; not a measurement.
{"material": "Al₃Sc(111) on Nb-ended Nb₂AlC(0001) (211 MAX structure)", "family": "metal films on conducting carbides and nitrides", "design": {"metal": "Al3Sc(111)", "substrate": "Nb2AlC(0001):Nb"}, "interface": "Al₃Sc(111) on Nb-ended Nb₂AlC(0001) (211 MAX structure)", "metal_structure": "L1₂", "model": "A clean film on a clean face, at 0 K. It is strained to a common cell with at least six of its atoms to a layer, and never to a smaller one or a multiple of that, even where the two lattices match, so it usually meets the face at many different sites. The work of adhesion is the work to part them, or twice the metal's surface energy if that is less. The contact angle follows from it by the Young–Dupré equation.", "method": "r²SCAN+rVV10 with PAW at 450 eV, in the DFT code. The learned potential PET-MAD searched for the face's reconstruction and the film's placing, and DFT relaxed the lowest that it found, with the ceramic's lower half held and the film's outer layers rigid. There is no dipole correction. Each material's crystal and surface energy, and an insulator's band edges, were calculated once beforehand, and aren't among this design's timed runs.", "check_against_measurements": {"summary": "The work of adhesion was compared with published wetting, mostly read at second hand (Samsonov 1980, Xiao 1996, Nicholas 1998, Frage 2002, and others). Nearly all is of liquid drops, whose works were divided by 0.78, the median ratio of the liquids' measured tensions to the calculated surface energies. Only six pairs on these crystals were scored, too few for a verdict. Changes between Ag, Cu, Co and Ni on TiN were 0.89 J/m² off, against 1.68 for predicting none. The one change of substrate was 2.7 J/m² off, against a single doubtful angle for Co on ZrN, so the least change is supported only for a change of metal. On TiN and TiC, Ag, Cu, Co and Sn came out 0.5 to 1.2 J/m² too high. Pairs that reacted in the laboratory or were disputed were left out, though some are allowed here, such as Co on TiC. The angle was not scored, and the height is unchecked. Those six are all on the rock salt structure. Two that were found later, Cu on Mo₂C and Ag on Ti₂SnC, were missed by 0.1 and 0.2 J/m². The second was calculated to wet fully, so its value is just twice silver's surface energy. The other structures are unchecked, as are films of Sb, Bi and compounds.", "properties": {"work of adhesion": {"bar": "missed, with an error in a change of 1.30 J/m² where at most 0.45 was allowed, on 4 independent changes where 8 were needed", "least_change_taken_as_resolved": "1.5 J/m²"}}}, "known_limit": "The work to part is the strained film's, while the metal's surface energy is the unstrained one. The contact angle, the cap on the work of adhesion and any interface energy therefore mix the two, and may be biased where the strain changes the film's area by over 5%, as it does in this cell. The size of that bias wasn't calculated.", "warnings": ["This face's ending names its highest atoms, or an ionic crystal's highest cation, which needn't make up its whole outer plane.", "The film is perfectly ordered, and none of its elements is let gather at a face. Its contact angle is only formal."], "work_of_adhesion_J_per_m2": 3.0, "work_to_part_J_per_m2": 3.91, "work_to_part_before_sides_relax_J_per_m2": 4.15, "work_to_part_by_PET_MAD_J_per_m2": 3.63, "given_back_as_sides_relax_J_per_m2": {"film": 0.14, "ceramic": 0.1}, "contact_angle_degrees": 0, "metal_surface_energy_J_per_m2": 1.5, "ceramic_surface_energy_mean_of_both_faces_J_per_m2": 2.66, "first_layer_above_highest_ceramic_atom_angstrom": 2.41, "first_layer_to_nearest_ceramic_atom": {"Al–Nb": {"least_angstrom": 2.67, "mean_angstrom": 2.73, "film_atoms": 12, "film_atoms_near_the_least": 12, "near_means_within_angstrom": 0.35}, "Al–C": {"least_angstrom": 3.61, "mean_angstrom": 3.82, "film_atoms": 12, "film_atoms_near_the_least": 12, "near_means_within_angstrom": 0.35}, "Al–Al": {"least_angstrom": 7.15, "mean_angstrom": 7.25, "film_atoms": 12, "film_atoms_near_the_least": 12, "near_means_within_angstrom": 0.35}, "Sc–Nb": {"least_angstrom": 2.79, "mean_angstrom": 2.98, "film_atoms": 4, "film_atoms_near_the_least": 4, "near_means_within_angstrom": 0.35}, "Sc–C": {"least_angstrom": 3.96, "mean_angstrom": 4.05, "film_atoms": 4, "film_atoms_near_the_least": 4, "near_means_within_angstrom": 0.35}, "Sc–Al": {"least_angstrom": 7.41, "mean_angstrom": 7.47, "film_atoms": 4, "film_atoms_near_the_least": 4, "near_means_within_angstrom": 0.35}}, "in_the_top_angstrom_of_a_cell_of_the_bare_face": "1 Nb", "area_angstrom2": 108.1, "film_principal_strains": [-0.0316, -0.0316], "angle_as_laid_between_film_shortest_in_plane_bond_and_face_shortest_repeat_degrees": 13.9, "k_mesh": [3, 3, 1], "crystals": ["Nb₂AlC is indexed in P63/mmc, with a = 3.099 Å, c = 13.924 Å, as DFT relaxed it. It started from the Materials Project's entry mp-996162, which PET-MAD relaxed first.", "Al₃Sc is indexed in Pm-3m, with a = 4.079 Å, as DFT relaxed it. It started from the Materials Project's entry mp-2121, which PET-MAD relaxed first."], "structure_relaxed_by_PET_MAD": {"cell_angstrom": [[-10.846, 2.684, 0.0], [-7.747, -8.051, 0.0], [0.0, 0.0, 32.339]], "elements": ["Nb", "Nb", "Nb", "Nb", "Nb", "Nb", "Nb", "Nb", "Nb", "Nb", "Nb", "Nb", "Nb", "C", "C", "C", "C", "C", "C", "C", "C", "C", "C", "C", "C", "C", "Nb", "Nb", "Nb", "Nb", "Nb", "Nb", "Nb", "Nb", "Nb", "Nb", "Nb", "Nb", "Nb", "Al", "Al", "Al", "Al", "Al", "Al", "Al", "Al", "Al", "Al", "Al", "Al", "Al", "Nb", "Nb", "Nb", "Nb", "Nb", "Nb", "Nb", "Nb", "Nb", "Nb", "Nb", "Nb", "Nb", "C", "C", "C", "C", "C", "C", "C", "C", "C", "C", "C", "C", "C", "Nb", "Nb", "Nb", "Nb", "Nb", "Nb", "Nb", "Nb", "Nb", "Nb", "Nb", "Nb", "Nb", "Al", "Al", "Al", "Al", "Al", "Al", "Al", "Al", "Al", "Al", "Al", "Al", "Al", "Al", "Al", "Al", "Al", "Al", "Al", "Al", "Al", "Al", "Al", "Al", "Al", "Sc", "Sc", "Sc", "Sc", "Al", "Al", "Al", "Al", "Al", "Al", "Al", "Al", "Al", "Al", "Al", "Al", "Sc", "Sc", "Sc", "Sc", "Al", "Al", "Al", "Al", "Al", "Al", "Al", "Al", "Al", "Al", "Al", "Al", "Sc", "Sc", "Sc", "Sc", "Al", "Al", "Al", "Al", "Al", "Al", "Al", "Al", "Al", "Al", "Al", "Al", "Sc", "Sc", "Sc", "Sc"], "positions_angstrom": [[-7.764, 0.865, 17.178], [-13.968, -4.557, 17.23], [-12.47, -1.824, 17.268], [-4.578, 0.822, 17.257], [-10.85, -4.49, 17.064], [-9.348, -1.736, 17.238], [-9.203, -7.149, 17.233], [-7.718, -4.389, 17.269], [-6.17, -1.767, 17.172], [-16.998, -4.48, 17.18], [-4.669, -4.468, 17.165], [-3.073, -1.827, 17.163], [-10.844, 0.919, 17.184], [-15.481, -5.392, 15.918], [-13.956, -2.733, 15.984], [-12.38, -0.027, 15.951], [-12.391, -5.41, 15.979], [-10.87, -2.683, 15.987], [-9.312, -0.002, 15.923], [-9.264, -5.353, 15.99], [-7.772, -2.652, 15.988], [-6.178, 0.01, 15.948], [-6.212, -5.365, 15.953], [-4.642, -2.685, 15.936], [-3.041, 0.002, 15.984], [-10.824, 2.695, 15.924], [-13.907, -6.272, 14.702], [-12.406, -3.592, 14.705], [-10.859, -0.93, 14.707], [-10.823, -6.278, 14.704], [-9.288, -3.566, 14.709], [-7.744, -0.901, 14.698], [-7.754, -6.234, 14.708], [-6.209, -3.567, 14.699], [-4.619, -0.892, 14.696], [-15.488, -3.583, 14.695], [-13.941, -0.921, 14.697], [-1.539, -0.898, 14.697], [-9.291, 1.785, 14.691], [-7.741, 0.892, 12.448], [-13.944, -4.477, 12.448], [-12.398, -1.8, 12.449], [-4.636, 0.894, 12.448], [-10.844, -4.474, 12.452], [-9.299, -1.791, 12.45], [-9.292, -7.156, 12.449], [-7.752, -4.464, 12.449], [-6.195, -1.784, 12.452], [-17.048, -4.468, 12.448], [-4.654, -4.473, 12.452], [-3.092, -1.796, 12.451], [-10.847, 0.884, 12.448], [-13.945, -6.262, 10.206], [-12.396, -3.578, 10.206], [-10.846, -0.895, 10.206], [-10.846, -6.262, 10.206], [-9.297, -3.578, 10.206], [-7.747, -0.895, 10.206], [-7.747, -6.262, 10.206], [-6.198, -3.578, 10.206], [-4.648, -0.895, 10.206], [-15.495, -3.578, 10.206], [-13.945, -0.895, 10.206], [-1.55, -0.895, 10.206], [-9.297, 1.789, 10.206], [-15.494, -5.367, 8.96], [-13.944, -2.683, 8.96], [-12.395, 0.0, 8.96], [-12.395, -5.367, 8.96], [-10.845, -2.683, 8.96], [-9.296, 0.0, 8.96], [-9.296, -5.367, 8.96], [-7.746, -2.683, 8.96], [-6.197, 0.0, 8.96], [-6.197, -5.367, 8.96], [-4.647, -2.683, 8.96], [-3.098, 0.0, 8.96], [-18.593, -5.367, 8.96], [-7.745, 0.896, 7.708], [-13.943, -4.472, 7.708], [-12.393, -1.788, 7.708], [-4.646, 0.896, 7.708], [-10.844, -4.472, 7.708], [-9.294, -1.788, 7.708], [-9.294, -7.156, 7.708], [-7.745, -4.472, 7.708], [-6.195, -1.788, 7.708], [-17.042, -4.472, 7.708], [-4.646, -4.472, 7.708], [-3.096, -1.788, 7.708], [-10.844, 0.896, 7.708], [-13.945, -6.262, 5.5], [-12.396, -3.578, 5.5], [-10.846, -0.894, 5.5], [-10.846, -6.262, 5.5], [-9.297, -3.578, 5.5], [-7.747, -0.894, 5.5], [-7.747, -6.262, 5.5], [-6.198, -3.578, 5.5], [-4.648, -0.894, 5.5], [-15.495, -3.578, 5.5], [-13.945, -0.894, 5.5], [-1.549, -0.894, 5.5], [-9.297, 1.789, 5.5], [-13.404, -3.542, 19.681], [-17.299, -7.813, 19.508], [-18.965, -2.668, 19.72], [-22.933, -6.479, 19.48], [-14.234, -1.0, 19.465], [-18.214, -5.205, 19.514], [-19.514, 0.038, 19.694], [-23.729, -3.622, 19.693], [-11.355, -1.702, 19.687], [-15.488, -5.737, 19.507], [-16.922, -0.55, 19.475], [-21.126, -4.501, 19.71], [-16.178, -3.14, 19.787], [-20.116, -7.109, 19.788], [-21.614, -1.763, 19.824], [-25.537, -5.817, 19.79], [-16.605, -4.7, 22.076], [-12.704, -0.658, 22.074], [-22.052, -3.343, 22.104], [-18.129, 0.656, 22.084], [-17.376, -2.018, 22.073], [-21.278, -6.023, 22.082], [-11.934, -3.312, 22.1], [-15.83, -7.352, 22.075], [-14.641, -2.646, 22.08], [-18.516, -6.702, 22.069], [-20.06, -1.356, 22.108], [-23.967, -5.34, 22.075], [-19.334, -4.056, 22.108], [-15.434, 0.012, 22.058], [-13.909, -5.312, 22.096], [-9.963, -1.333, 22.094], [-15.818, -1.555, 24.484], [-19.692, -5.581, 24.484], [-21.241, -0.213, 24.484], [-25.115, -4.239, 24.484], [-15.043, -4.239, 24.484], [-18.917, -8.264, 24.484], [-20.466, -2.897, 24.484], [-24.34, -6.922, 24.484], [-17.755, -3.568, 24.484], [-21.628, -7.593, 24.484], [-23.178, -2.226, 24.484], [-27.052, -6.252, 24.484], [-13.106, -2.226, 24.484], [-16.98, -6.252, 24.484], [-18.53, -0.884, 24.484], [-22.403, -4.91, 24.484], [-13.494, -3.791, 26.839], [-17.367, -7.817, 26.839], [-18.917, -2.45, 26.839], [-22.79, -6.475, 26.839], [-14.268, -1.108, 26.839], [-18.142, -5.133, 26.839], [-19.692, 0.234, 26.839], [-23.565, -3.791, 26.839], [-11.557, -1.779, 26.839], [-15.43, -5.804, 26.839], [-16.98, -0.437, 26.839], [-20.854, -4.462, 26.839], [-16.205, -3.12, 26.839], [-20.079, -7.146, 26.839], [-21.628, -1.779, 26.839], [-25.502, -5.804, 26.839]]}, "structure_relaxed_by_DFT": {"cell_angstrom": [[-10.846, 2.684, 0.0], [-7.747, -8.051, 0.0], [0.0, 0.0, 32.339]], "elements": ["Nb", "Nb", "Nb", "Nb", "Nb", "Nb", "Nb", "Nb", "Nb", "Nb", "Nb", "Nb", "Nb", "C", "C", "C", "C", "C", "C", "C", "C", "C", "C", "C", "C", "C", "Nb", "Nb", "Nb", "Nb", "Nb", "Nb", "Nb", "Nb", "Nb", "Nb", "Nb", "Nb", "Nb", "Al", "Al", "Al", "Al", "Al", "Al", "Al", "Al", "Al", "Al", "Al", "Al", "Al", "Nb", "Nb", "Nb", "Nb", "Nb", "Nb", "Nb", "Nb", "Nb", "Nb", "Nb", "Nb", "Nb", "C", "C", "C", "C", "C", "C", "C", "C", "C", "C", "C", "C", "C", "Nb", "Nb", "Nb", "Nb", "Nb", "Nb", "Nb", "Nb", "Nb", "Nb", "Nb", "Nb", "Nb", "Al", "Al", "Al", "Al", "Al", "Al", "Al", "Al", "Al", "Al", "Al", "Al", "Al", "Al", "Al", "Al", "Al", "Al", "Al", "Al", "Al", "Al", "Al", "Al", "Al", "Sc", "Sc", "Sc", "Sc", "Al", "Al", "Al", "Al", "Al", "Al", "Al", "Al", "Al", "Al", "Al", "Al", "Sc", "Sc", "Sc", "Sc", "Al", "Al", "Al", "Al", "Al", "Al", "Al", "Al", "Al", "Al", "Al", "Al", "Sc", "Sc", "Sc", "Sc", "Al", "Al", "Al", "Al", "Al", "Al", "Al", "Al", "Al", "Al", "Al", "Al", "Sc", "Sc", "Sc", "Sc"], "positions_angstrom": [[-7.758, 0.882, 17.148], [-13.97, -4.526, 17.186], [-12.459, -1.814, 17.224], [-4.584, 0.842, 17.222], [-10.848, -4.471, 17.065], [-9.325, -1.733, 17.192], [-9.221, -7.154, 17.191], [-7.725, -4.392, 17.229], [-6.156, -1.759, 17.132], [-17.013, -4.474, 17.152], [-4.678, -4.455, 17.128], [-3.077, -1.832, 17.126], [-10.839, 0.917, 17.152], [-15.49, -5.379, 15.899], [-13.958, -2.713, 15.939], [-12.38, -0.026, 15.925], [-12.386, -5.391, 15.936], [-10.862, -2.676, 15.936], [-9.3, 0.008, 15.899], [-9.274, -5.348, 15.943], [-7.757, -2.649, 15.944], [-6.172, 0.02, 15.927], [-6.217, -5.356, 15.928], [-4.639, -2.681, 15.887], [-3.053, -0.0, 15.943], [-10.825, 2.692, 15.903], [-13.921, -6.264, 14.684], [-12.405, -3.582, 14.675], [-10.85, -0.908, 14.684], [-10.827, -6.273, 14.679], [-9.286, -3.561, 14.679], [-7.745, -0.883, 14.679], [-7.749, -6.242, 14.688], [-6.211, -3.57, 14.667], [-4.627, -0.88, 14.666], [-15.497, -3.586, 14.678], [-13.934, -0.913, 14.664], [-1.529, -0.895, 14.679], [-9.292, 1.791, 14.661], [-7.734, 0.896, 12.434], [-13.948, -4.472, 12.439], [-12.393, -1.801, 12.436], [-4.633, 0.901, 12.436], [-10.842, -4.472, 12.446], [-9.29, -1.785, 12.439], [-9.29, -7.16, 12.44], [-7.754, -4.465, 12.438], [-6.19, -1.78, 12.438], [-17.05, -4.463, 12.435], [-4.655, -4.472, 12.438], [-3.09, -1.795, 12.438], [-10.847, 0.885, 12.434], [-13.945, -6.262, 10.206], [-12.396, -3.578, 10.206], [-10.846, -0.895, 10.206], [-10.846, -6.262, 10.206], [-9.297, -3.578, 10.206], [-7.747, -0.895, 10.206], [-7.747, -6.262, 10.206], [-6.198, -3.578, 10.206], [-4.648, -0.895, 10.206], [-15.495, -3.578, 10.206], [-13.945, -0.895, 10.206], [-1.55, -0.895, 10.206], [-9.297, 1.789, 10.206], [-15.494, -5.367, 8.96], [-13.944, -2.683, 8.96], [-12.395, 0.0, 8.96], [-12.395, -5.367, 8.96], [-10.845, -2.683, 8.96], [-9.296, 0.0, 8.96], [-9.296, -5.367, 8.96], [-7.746, -2.683, 8.96], [-6.197, 0.0, 8.96], [-6.197, -5.367, 8.96], [-4.647, -2.683, 8.96], [-3.098, 0.0, 8.96], [-18.593, -5.367, 8.96], [-7.745, 0.896, 7.708], [-13.943, -4.472, 7.708], [-12.393, -1.788, 7.708], [-4.646, 0.896, 7.708], [-10.844, -4.472, 7.708], [-9.294, -1.788, 7.708], [-9.294, -7.156, 7.708], [-7.745, -4.472, 7.708], [-6.195, -1.788, 7.708], [-17.042, -4.472, 7.708], [-4.646, -4.472, 7.708], [-3.096, -1.788, 7.708], [-10.844, 0.896, 7.708], [-13.945, -6.262, 5.5], [-12.396, -3.578, 5.5], [-10.846, -0.894, 5.5], [-10.846, -6.262, 5.5], [-9.297, -3.578, 5.5], [-7.747, -0.894, 5.5], [-7.747, -6.262, 5.5], [-6.198, -3.578, 5.5], [-4.648, -0.894, 5.5], [-15.495, -3.578, 5.5], [-13.945, -0.894, 5.5], [-1.549, -0.894, 5.5], [-9.297, 1.789, 5.5], [-13.41, -3.558, 19.682], [-17.31, -7.821, 19.496], [-18.967, -2.656, 19.698], [-22.934, -6.476, 19.447], [-14.238, -1.006, 19.44], [-18.22, -5.196, 19.505], [-19.538, 0.037, 19.688], [-23.724, -3.654, 19.697], [-11.373, -1.714, 19.672], [-15.472, -5.734, 19.498], [-16.935, -0.544, 19.447], [-21.117, -4.505, 19.707], [-16.186, -3.134, 19.778], [-20.12, -7.118, 19.778], [-21.63, -1.78, 19.852], [-25.541, -5.823, 19.78], [-16.61, -4.708, 22.082], [-12.718, -0.654, 22.085], [-22.053, -3.343, 22.113], [-18.139, 0.654, 22.093], [-17.375, -2.015, 22.085], [-21.282, -6.026, 22.097], [-11.937, -3.32, 22.109], [-15.842, -7.351, 22.084], [-14.647, -2.648, 22.089], [-18.518, -6.696, 22.076], [-20.073, -1.355, 22.114], [-23.973, -5.352, 22.086], [-19.331, -4.05, 22.078], [-15.44, 0.01, 22.021], [-13.913, -5.322, 22.07], [-9.977, -1.33, 22.065], [-15.825, -1.554, 24.48], [-19.699, -5.58, 24.48], [-21.248, -0.212, 24.48], [-25.122, -4.238, 24.48], [-15.05, -4.238, 24.48], [-18.924, -8.264, 24.48], [-20.474, -2.896, 24.48], [-24.347, -6.922, 24.48], [-17.762, -3.567, 24.48], [-21.636, -7.593, 24.48], [-23.185, -2.225, 24.48], [-27.059, -6.251, 24.48], [-13.114, -2.225, 24.48], [-16.987, -6.251, 24.48], [-18.537, -0.883, 24.48], [-22.41, -4.909, 24.48], [-13.501, -3.791, 26.835], [-17.375, -7.816, 26.835], [-18.924, -2.449, 26.835], [-22.798, -6.475, 26.835], [-14.276, -1.107, 26.835], [-18.149, -5.133, 26.835], [-19.699, 0.235, 26.835], [-23.573, -3.791, 26.835], [-11.564, -1.778, 26.835], [-15.438, -5.804, 26.835], [-16.987, -0.436, 26.835], [-20.861, -4.462, 26.835], [-16.213, -3.12, 26.835], [-20.086, -7.146, 26.835], [-21.636, -1.778, 26.835], [-25.509, -5.804, 26.835]]}, "work_of_adhesion_is_capped": "The calculated work to part is larger than the metal's own work of cohesion, so the work of adhesion is the latter. The work to part is the interface's, and a margin of under about 0.1 J/m² doesn't settle which would break first.", "run_times": ["search of a film's placings with PET-MAD (168 atoms): 96 s on 16 vCPUs (AMD EPYC).", "r²SCAN+rVV10 relaxation of a slab, 5 runs (64 to 168 atoms): 41 to 267 s each on 16 vCPUs (AMD EPYC)."]}